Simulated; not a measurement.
{"material": "A free film of α-PbO₂-type (Pbcn) SnO2 with (100) faces, 8 layers of cations thick, at its crystal's own lattice, bare", "series": ["A free film of a compound in the phase α-PbO₂-type (Pbcn) with (100) faces, 8 layers of cations thick, at its crystal's own lattice, bare. What changes is the compound.", "A free film of α-PbO₂-type (Pbcn) SnO2 with (100) faces, at its crystal's own lattice, bare. What changes is the thickness."], "method": "Plane-wave PAW DFT in VASP 6.6.1, with static nuclei and a 600 eV cutoff, on a neutral periodic film of Sn16O32 with 14 Å of vacuum and a dipole correction. It was cut from the crystal's r²SCAN+rVV10 structure (indexed on a cell of 4.724, 5.730 and 5.230 Å at 90.0°, 90.0° and 90.0°), with a face of 5.230 × 5.730 Å at 90.0°. Energies are on a 2×3 k-mesh that is shifted off Γ. Levels are on a 4×4 one with Γ, which can miss a band's edge, and so are HSE06's energies, as differences from r²SCAN+rVV10's. One-shot HSE06 is HSE06's energy and levels on r²SCAN+rVV10's orbitals, without self-consistency. There is no vibrational energy, substrate or electrode. The learned potential PET-MAD, with an electrostatic term of ours, relaxed 188 arrangements of a face on 1 cut between the layers of cations, with the inside held, and then 10 whole films. With its steps, r²SCAN+rVV10 relaxed 1 structure. No larger cell was searched, and no other phase unless the film fell into it. Every atom was free, with no symmetry. The other functionals' values are single points on that structure and on its crystal's. By our own marks, a film keeps its phase if at most a twentieth of its middle layers' bonds break, as few are new, and as vectors they lie within 0.35 Å of the crystal's on average. A bond that moves by over 1.2 Å counts as broken.", "known_errors": ["r²SCAN+rVV10's bare surface energies, as means over Wulff shapes, against 17 measured on oxides, nearly all by calorimetry on powders: 28% off on average (our mark is 25%), and 7 are too large in size; the changes between them are 79% off (mark 50%), and 37 of 49 go the right way. This missed our marks. The measurements disagree too: monoclinic ZrO2 has 3.45 J/m² by its heat of solution (Radha et al., 2009), and 1.93 by that of adsorbing water (Drazin and Castro, 2015).", "r²SCAN+rVV10's shifts of the outer atoms, against 18 from diffraction on TiO2, Al2O3, MgO and ZnO: 64% off on average (our mark is 40%), and 12 are too large in size; 16 of 18 have the right sign. This missed our marks.", "The crystals' ionisation energies in HSE06, one-shot or self-consistent, against 9 from photoemission on oxides and GaN: 7% off on average (our mark is 10%), and 3 are too large in size; the changes between them are 71% off (mark 50%), and 24 of 27 go the right way. This missed our marks.", "A search with twice the effort, from another seed, found a lower form, by over 0.02 J/m², in 0 of 40 bare films that keep their phase. The largest gain was 0.00 J/m², or 0% of their mean surface energy.", "The records give the forms so found, but a film with no such start may have missed as much.", "In PBEsol, Quantum ESPRESSO's energies for each area differ from VASP's by 1.1% on average, in 82 of our bare films.", "On average over the 16 of our bare SnO2 films that had both, one-shot HSE06 differs from self-consistent HSE06 by 1.1% in the energy for each area, +0.05 eV (+0.6%) in the ionisation energy and +0.01 eV (+0.5%) in the gap."], "thickness_at_the_crystal's_density_nm": 1.89, "r²SCAN+rVV10_phase": "Of the 60 bonds that its middle has as cut, it has broken 0, and it has made 0 new. As vectors they lie 0.02 Å from the crystal's. The coordination there is 6.0. So it keeps its phase.", "energies": {"about": "The film's energy over that of its crystal, for the area of its two faces, so it's their mean.", "surface_energy_J_per_m2": {"r²SCAN+rVV10": 2.149, "r²SCAN": 1.92, "PBEsol": 1.724, "LDA": 1.937, "one-shot HSE06": 1.798, "spread_as_percent_of_the_main_value": 20}, "the_compound's_usual_phase": "rutile (P4₂/mnm)", "the_film's_energy_over_that_phase's_crystal_meV_per_cation": {"r²SCAN+rVV10": 543.6, "r²SCAN": 499.2, "PBEsol": 445.4, "LDA": 489.7, "one-shot HSE06": 479.9}, "its_own_crystal's_part_of_that_meV_per_cation": {"r²SCAN+rVV10": 41.3, "r²SCAN": 50.4, "PBEsol": 42.4, "LDA": 36.8, "one-shot HSE06": 59.5}}, "r²SCAN+rVV10_stress": {"about": "The film's stress beyond its crystal's, as the mean of its two faces. It's positive where a face would shrink, and x is along the cell's first axis.", "surface_stress_N_per_m": {"xx": -2.93, "yy": -1.49, "xy": 0.0}}, "levels_eV": {"the_top's_vacuum_over_the_bottom's": {"r²SCAN+rVV10": 0.0, "r²SCAN": 0.0, "PBEsol": 0.0, "LDA": 0.0}, "about_the_edges": "Against the vacuum beside each face. The film's own edges are its last filled and first empty levels, wherever in the film they lie. The crystal's edges are those of the bulk, placed by the mean potential at the middle layers' cations, so they leave out surface states and confinement.", "the_film's_own_edges": {"r²SCAN+rVV10": {"top": {"ionisation_energy": 8.29, "electron_affinity": 6.64}, "bottom": {"ionisation_energy": 8.29, "electron_affinity": 6.64}, "gap": 1.65}, "one-shot HSE06": {"top": {"ionisation_energy": 9.13, "electron_affinity": 6.44}, "bottom": {"ionisation_energy": 9.13, "electron_affinity": 6.44}, "gap": 2.69}}, "the_crystal's_edges": {"r²SCAN+rVV10": {"top": {"ionisation_energy": 8.9, "electron_affinity": 6.8}, "bottom": {"ionisation_energy": 8.9, "electron_affinity": 6.8}, "gap": 2.1}, "one-shot HSE06": {"top": {"ionisation_energy": 9.75, "electron_affinity": 6.58}, "bottom": {"ionisation_energy": 9.75, "electron_affinity": 6.58}, "gap": 3.17}}}, "r²SCAN+rVV10_structure": {"about": "Coordinations are Hoppe's effective ones, with their weighted bond lengths. An anion's charge is Bader's, with its hydrogens'. A face's anions are those down to 1.2 Å under its outer layer of cations.", "space_group_within_0.05_A": "Pca2_1", "its_cut_leaves_two_like_faces": true, "the_crystal": {"coordination": 6.0, "bond_A": 2.063, "bader_charge_e": 2.59, "anions": ["8 O on 3 cations at 2.07 Å, -1.30 e"]}, "layers_of_cations_from_the_top": {"coordination": [4.9, 5.9, 6.0, 6.0, 6.0, 6.0, 5.9, 4.9], "bond_A": [2.022, 2.059, 2.062, 2.062, 2.062, 2.062, 2.059, 2.022], "bader_charge_e": [2.44, 2.59, 2.6, 2.6, 2.6, 2.6, 2.59, 2.44]}, "spacings_between_them_A": [2.337, 2.351, 2.357, 2.354, 2.357, 2.351, 2.337], "their_changes_from_the_crystal's_percent": [-1.1, -0.5, -0.2, -0.3, -0.2, -0.5, -1.1], "each_face's_anions_and_any_foreign_ones_inside": {"top": ["2 O on 2 cations at 1.98 Å, -1.15 e", "4 O on 3 cations at 2.06 Å, -1.29 e"], "bottom": ["2 O on 2 cations at 1.98 Å, -1.15 e", "4 O on 3 cations at 2.06 Å, -1.29 e"]}, "cell_A": [[5.23, 0.0, 0.0], [0.0, 5.73, 0.0], [0.0, 0.0, 32.6]], "fractional_positions": {"O": "0.5784 0.3967 0.7857; 0.0785 0.6011 0.7856; 0.9389 0.3774 0.7171; 0.4390 0.6198 0.7171; 0.4199 0.1084 0.7155; 0.9199 0.8888 0.7155; 0.0758 0.1034 0.6467; 0.5758 0.8941 0.6467; 0.0779 0.6076 0.6418; 0.5779 0.3898 0.6418; 0.9208 0.3917 0.5750; 0.4208 0.6056 0.5750; 0.4195 0.1060 0.5693; 0.9195 0.8913 0.5693; 0.0765 0.1051 0.5027; 0.5765 0.8924 0.5027; 0.5765 0.3923 0.4973; 0.0765 0.6051 0.4973; 0.9194 0.3912 0.4306; 0.4194 0.6060 0.4306; 0.4207 0.1055 0.4250; 0.9207 0.8916 0.4250; 0.0776 0.1074 0.3582; 0.5777 0.8897 0.3582; 0.5755 0.3939 0.3533; 0.0755 0.6032 0.3533; 0.9195 0.3886 0.2845; 0.4195 0.6083 0.2845; 0.4386 0.1197 0.2829; 0.9386 0.8772 0.2829; 0.5781 0.8962 0.2143; 0.0780 0.1007 0.2143", "Sn": "0.2692 0.3665 0.7522; 0.7692 0.6310 0.7522; 0.7472 0.1569 0.6805; 0.2473 0.8405 0.6805; 0.7493 0.6632 0.6084; 0.2493 0.3342 0.6084; 0.7484 0.1641 0.5361; 0.2484 0.8333 0.5361; 0.7484 0.6641 0.4639; 0.2484 0.3333 0.4639; 0.7491 0.1631 0.3916; 0.2491 0.8341 0.3916; 0.7469 0.6567 0.3195; 0.2469 0.3403 0.3195; 0.7688 0.1307 0.2478; 0.2688 0.8662 0.2478"}}, "run_times": ["a crystal's r²SCAN+rVV10 relaxation in VASP, with steps from PET-MAD, 2 runs (6 to 12 atoms): 398 to 861 s each on 16 vCPUs (AMD EPYC).", "a search of the faces with the learned potential PET-MAD, 2 runs (48 atoms): 119 to 184 s each on 16 vCPUs (AMD EPYC).", "a film's r²SCAN+rVV10 relaxation in VASP, with steps from PET-MAD (48 atoms): 1,775 s on 32 vCPUs (Intel Xeon).", "a film's single points in VASP, in r²SCAN+rVV10, r²SCAN, PBEsol and the LDA, with Bader's charges by critic2 (48 atoms): 887 s on 32 vCPUs (Intel Xeon).", "a film's one-shot HSE06 single point in VASP, after one in r²SCAN+rVV10 (48 atoms): 2,103 s on 32 vCPUs (Intel Xeon).", "a crystal's single points in VASP, in r²SCAN+rVV10, r²SCAN, PBEsol and the LDA, with Bader's charges by critic2, 3 runs (6 to 12 atoms): 265 to 864 s each on 16 vCPUs (Intel Xeon).", "a crystal's one-shot HSE06 single point in VASP, after one in r²SCAN+rVV10, 3 runs (6 to 12 atoms): 343 to 793 s each on 16 vCPUs (AMD EPYC)."]}